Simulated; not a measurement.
{"material": "amorphous Hf₇₈Ba₂₂ oxide", "nominal_atomic_percent": {"Ba": 7.91, "Hf": 28.06, "O": 64.03}, "how_its_cells_were_made": "The learned potential PET-MAD-S 1.6 cooled 6 melts of about 100 atoms (starting temperature 4400 to 4500 K) at 97 to 99 K/ps, with its pressure corrected to DFT's, to 45% of their starting temperature, and then to 300 K in a few ps. VASP, in r²SCAN+rVV10 without spin, then relaxed each glass's atoms and volume at 0 K. Springs kept the hot anions from pairing. So fast a quench leaves more disorder than a real glass has, and the composition may really crystallise or unmix.", "cell": "Number 4 of 6. One cell's values scatter about the glass's.", "atoms_in_the_cell": {"Ba": 8, "Hf": 28, "O": 64}, "structure": {"method": "A learned potential's quench, last relaxed in r²SCAN+rVV10 by our DFT code.", "cubic_cell_side_angstrom": 11.283, "positions_angstrom": {"Ba": [[4.7, 10.47, 2.86], [5.94, 10.43, 9.18], [1.72, 5.25, 10.41], [2.8, 9.23, 10.94], [3.08, 6.85, 2.39], [1.61, 10.5, 7.5], [3.6, 4.96, 6.41], [9.56, 10.38, 10.35]], "Hf": [[10.6, 7.52, 0.98], [8.49, 3.83, 5.56], [7.71, 4.76, 1.03], [7.66, 1.03, 4.49], [9.38, 9.28, 6.29], [8.98, 9.95, 2.81], [0.59, 7.13, 6.34], [1.14, 1.44, 4.86], [2.48, 2.28, 1.9], [9.91, 2.04, 2.06], [0.64, 4.63, 3.72], [9.3, 6.25, 9.55], [9.66, 2.97, 10.43], [6.75, 3.42, 8.84], [7.45, 6.6, 7.1], [4.56, 1.2, 6.21], [9.3, 6.55, 3.83], [1.26, 1.19, 10.41], [6.48, 1.46, 0.87], [4.37, 8.5, 6.57], [7.03, 7.69, 0.99], [5.27, 6.62, 9.9], [5.28, 3.51, 3.48], [9.57, 1.4, 7.53], [1.01, 10.58, 2.6], [3.9, 2.55, 9.51], [0.55, 3.52, 7.41], [6.18, 7.1, 4.12]], "O": [[7.82, 5.9, 5.14], [0.08, 1.39, 6.61], [7.55, 0.24, 2.58], [2.45, 7.99, 6.54], [4.48, 2.12, 2.13], [9.45, 6.55, 7.55], [5.6, 11.1, 0.41], [3.11, 0.74, 9.46], [10.04, 4.79, 4.59], [0.47, 10.85, 4.52], [1.17, 3.52, 5.45], [0.7, 10.66, 9.99], [3.61, 6.79, 10.88], [8.06, 1.78, 6.33], [8.35, 2.03, 9.05], [7.98, 4.28, 10.26], [6.7, 3.28, 1.91], [2.64, 1.03, 6.09], [10.8, 8.94, 2.41], [0.96, 5.51, 7.47], [4.46, 10.48, 6.98], [2.42, 0.8, 3.35], [8.47, 1.55, 0.39], [4.24, 2.89, 5.06], [6.12, 8.39, 10.72], [5.26, 2.11, 7.88], [7.63, 6.06, 2.6], [2.44, 9.34, 2.23], [6.18, 5.89, 0.33], [2.36, 3.3, 8.39], [11.15, 2.14, 0.31], [10.34, 0.06, 2.01], [1.44, 6.16, 4.67], [7.28, 6.53, 9.07], [6.88, 3.09, 4.52], [5.78, 0.51, 4.83], [4.99, 4.59, 9.13], [5.01, 5.46, 3.75], [7.61, 8.58, 6.78], [5.78, 2.34, 10.46], [0.46, 2.49, 3.03], [10.27, 7.74, 5.1], [4.87, 8.57, 4.63], [10.28, 7.84, 10.19], [5.56, 6.77, 6.23], [1.13, 7.31, 0.53], [9.19, 2.3, 3.92], [8.53, 9.09, 1.05], [11.13, 8.79, 7.2], [4.7, 8.04, 8.5], [2.27, 4.24, 2.48], [1.78, 0.49, 0.97], [7.27, 4.41, 7.19], [8.81, 6.47, 0.37], [9.86, 3.5, 7.03], [9.5, 3.82, 1.16], [11.05, 2.05, 9.05], [10.78, 6.06, 2.49], [5.6, 7.93, 2.31], [8.04, 8.29, 3.69], [2.67, 2.8, 11.15], [10.56, 4.68, 9.74], [8.87, 10.65, 4.82], [9.26, 10.73, 7.75]]}}, "density": {"method": "The volume that VASP's r²SCAN+rVV10 gave after the learned potential's quench.", "known_error": "It was 4% from the measured density (root mean square) in 45 oxide glasses and dense films.", "g_per_cm3": 8.23}, "thermal_conductivity": {"method": "Calculated by the harmonic theory of Allen and Feldman, in r²SCAN+rVV10 without spin, by our plane-wave PAW DFT code. That relaxed the cell's atoms again at its volume, to 0.003 eV/Å, and found its force constants by perturbation theory, at 500 eV and Γ. They were interpolated to 4×4×4 wavevectors, with the long-ranged forces of the Born charges. A mode's diffusivity sums its couplings to the others by the heat flux, and we gave that sum's delta function a Gaussian's standard deviation of 0.97 meV, which is four spacings of the lower half of the modes. The modes have Bose–Einstein statistics, and the structure is frozen at every temperature. Anharmonicity, the long free paths of sound waves, any electrons' heat and a film's interfaces are left out.", "known_error": "It usually reads low, and it failed its check on films. For about 55 bulk oxide glasses at room temperature, it gave a median 0.8 of the measured value, and 0.65 to 1.1 for eight in ten. About a quarter of those were measured as diffusivities, which we multiplied by our own heat capacities. For 19 oxide and nitride films the median was 0.8 too, but that range was 0.5 to 1.6, and it predicted the changes between one laboratory's films no better than assuming none. In–Zn and In–Ga–Zn oxides read 0.45 to 0.75, and no oxide of Hf or Zr could be checked. Other temperatures are nearly unchecked, and the cold values can be much lower still, as Si₃N₄'s was at 100 K.", "cautions": ["Some of these results are doubtful; see the notes after them."], "at_300_k_w_per_m_k": 0.696, "along_x_y_and_z_at_300_k_w_per_m_k": [0.706, 0.683, 0.701], "by_temperature_w_per_m_k": {"100 K": 0.382, "150 K": 0.499, "200 K": 0.587, "250 K": 0.651, "300 K": 0.696, "400 K": 0.754, "500 K": 0.787, "600 K": 0.806}, "notes_on_the_results": {"cautions": ["In this cell, some interpolated modes away from Γ are imaginary, and are left out."]}}, "dielectric_response": {"method": "Perturbation theory in r²SCAN+rVV10 by our DFT code, on a shifted 2×2×2 mesh, with the ions' part from the harmonic modes at Γ. One soft mode can dominate that part in a cell.", "known_error": "These weren't themselves checked against measurements. In 356 oxide cells both constants were a median 2% above those of a method in VASP, whose static constant erred by about 25% against measured oxides. That one was 1.6 to 1.8 times too high for five of nine films with much La or Zr, and only 0.4 to 0.6 of the four highest measured constants, those of Nb₂O₅, SrTa₂O₆, LaLuO₃ and a bismuth borate.", "electronic_dielectric_constant": 4.01, "static_dielectric_constant": 21.0, "mean_born_charges_e": {"Ba": 2.84, "Hf": 4.84, "O": -2.47}}, "run_times": ["r²SCAN+rVV10 relaxation, perturbation theory with a field and Allen–Feldman sums in our DFT code (100 atoms): 885 s on 16 vCPUs (AMD EPYC)."]}